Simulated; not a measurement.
{"formula": "Am2Ti2O5S2", "space_group": "I4/mmm", "property": "relaxed structure and formation energy", "method": {"name": "r²SCAN", "program": "dft", "known_error": "On compounds of Pa to Cm in our tests, with or without rVV10, it missed over 50 measured formation enthalpies by 0.07 to 0.08 eV per atom and 147 volumes by 2.2% on average."}, "notes": ["DFT took every step of the relaxation. No distortion of lower symmetry was looked for, except any that an order of spins or orbitals brings, so the crystal may be unstable against one.", "The values with spin–orbit coupling rest on a further run, with no atom moved and the spins started along c. All the others leave it out. With Pa to Cm we haven't tested the coupling's effect on the formation energy against measurement, and it can differ much between functionals and between programs.", "The hull is built from a list of measured and predicted phases of these elements, in the same method. Most of those were relaxed by a learned potential and then loosely by DFT, which in a few left the potential's cell as it was.", "In our tests the cohesive energies of 22 transition metals missed by 0.4 eV per atom on average, and a compound carries its elements' errors in proportion.", "In our tests the cohesive energies of Th to Cm missed by up to 1 eV per atom.", "The density takes Am's mass number as 243.", "A label such as O1 counts that element's sites, in the structure's order.", "Our list of phases has no other structure of this formula, so none was compared.", "Nearly all the compounds of Am from which the hull is built are copies of like elements' compounds, so a missing competing phase is likelier than usual.", "A partly filled 5f shell has several states in r²SCAN, and a calculation can end in one that is up to 0.1 eV per atom above the lowest, with another gap and another ranking of the magnetic orders. In our tests against measurement, r²SCAN bound trivalent americium too weakly, by about 0.8 eV for each Am atom, and tetravalent by 0.4. So it can make americium divalent where it really isn't.", "The moments on americium are the spins alone, without the orbital moment. In trivalent americium, the usual kind, the orbital moment cancels the spin, so americium may really have no moment.", "Americium has no stable isotope, so this crystal is radioactive.", "Without a U, r²SCAN can turn an insulating oxide or halide with moments into a metal.", "r²SCAN can give a metal moments that are too large, or that the real one lacks, and can choose the wrong order."], "caution": "Some of these results are doubtful; see the notes after them.", "structure": {"cell": {"a": 3.826, "c": 23.062}, "sites": [["Am", "4e", 0, 0, 0.3343], ["Ti", "4e", 0, 0, 0.0779], ["O", "2a", 0, 0, 0], ["O", "8g", 0, 0.5, 0.097], ["S", "4e", 0, 0, 0.2037]], "relaxed_in": "r²SCAN", "before_relaxation": {"source": "a calculated one, made by putting other elements into a structure from the Materials Project or the Crystallography Open Database, with its cell estimated from like compounds, by learned potentials and a fit to DFT's volumes", "space_group": "I4/mmm", "cell": {"a": 3.818, "c": 23.195}, "sites": [["Am", "4e", 0, 0, 0.3339], ["Ti", "4e", 0, 0, 0.078], ["O", "2a", 0, 0, 0], ["O", "8g", 0, 0.5, 0.0977], ["S", "4e", 0, 0, 0.2042]]}}, "values": {"formation_energy_eV_per_atom": -2.954, "energy_above_hull_meV_per_atom": 0, "cohesive_energy_eV_per_atom": 6.05, "band_gap_eV": 0.0, "states_at_fermi_level_per_eV_per_atom": 0.06, "unenhanced_sommerfeld_coefficient_mJ_per_K2_per_mol_of_atoms": 0.14, "density_g_per_cm3": 7.14, "volume_Å3_per_atom": 15.35, "magnetic_order": "ferromagnetic", "kind_of_order_is_decided_in_this_method": false, "net_moment_μB_per_formula_unit": 12.0, "formation_energy_with_spin_orbit_eV_per_atom": -2.985, "band_gap_with_spin_orbit_eV": 0.0, "states_at_fermi_level_with_spin_orbit_per_eV_per_atom": 0.08, "dimensions_of_bonding": 3, "is_polar": false, "nearest_neighbours_Å": {"Ti–O": 1.8, "Am–O": 2.48, "Am–S": 2.84}, "neighbours": {"Am": "4 O at 2.48 Å and 5 S (4 at 2.84 and 1 at 3.01 Å)", "Ti": "5 O (1 at 1.80 and 4 at 1.96 Å) and 1 S at 2.90 Å [TiO₅S octahedron, uneven bonds, angles 77 to 103°]", "O1": "2 Ti at 1.80 Å (180° apart)", "O2": "2 Ti at 1.96 Å (154° apart) and 2 Am at 2.48 Å", "S": "5 Am (4 at 2.84 and 1 at 3.01 Å) and 1 Ti at 2.90 Å"}, "shortest_distances_of_other_pairs_Å": {"Am–Ti": 3.38, "Ti–Ti": 3.59, "Am–Am": 3.83}, "lowest_mixture_of_other_formulas": [{"formula": "Am2Ti4O11", "space_group": "C2/c", "share_of_atoms": 0.515, "formation_energy_eV_per_atom": -3.354, "structure_is_by_analogy": true}, {"formula": "Am3S4", "space_group": "I-43d", "share_of_atoms": 0.2, "formation_energy_eV_per_atom": -2.149, "structure_is_by_analogy": true}, {"formula": "TiO2", "space_group": "I4_1/amd", "share_of_atoms": 0.182, "formation_energy_eV_per_atom": -3.326, "structure_is_from": "the Materials Project"}, {"formula": "Am10S19", "space_group": "P4_2/n", "share_of_atoms": 0.103, "formation_energy_eV_per_atom": -1.735, "structure_is_by_analogy": true}], "energy_above_that_mixture_meV_per_atom": -13}, "notes_on_the_results": {"notes": ["One compound that might be among its lowest competing phases, Am₁₀OS₁₄ (structure by analogy, space group I4_1/acd, with 100 atoms in its primitive cell), went uncalculated, so the energy above the hull may be too low.", "The states at the Fermi level are averaged over about 0.1 eV. Its bands overlap so little that this average may be what gives it most of them, so they and the Sommerfeld coefficient are only rough.", "Through its 4 O and 5 S, Am shares faces with 4 Am and 4 Ti, edges with 4 Am, and corners with 4 Am and 1 Ti. Through its 5 O and 1 S, Ti shares faces with 4 Am, and corners with 1 Am and 5 Ti (Ti–O–Ti 154 to 180°).", "The formation energy is relative to distorted double hcp Am (antiferromagnetic in r²SCAN, unlike the real metal), ω-Ti (lower in r²SCAN than its usual form), O₂ molecules and orthorhombic S₈.", "The TiO₂ in the mixture lies 14 meV per atom below its usual form, which is in space group P4_2/mnm (COD 9001681).", "The relaxed crystal is itself among the listed phases, one built by analogy with a form of Sm₂Ti₂O₅S₂.", "The magnetic order is undecided, since the lowest states are too close to rank with confidence.", "It has no gap, as the valence and conduction bands overlap, by at least 0.07 eV. r²SCAN puts the filled 5f levels of americium too high and the empty ones too low, which can close a gap, and then makes its magnetic order unreliable.", "With spin–orbit coupling any gap is at most 0.05 eV."]}, "run_times": {"relaxation_and_ground_state": ["r²SCAN single point, 9 runs (spin-polarised): from 16 s (11 atoms, 49 k-points) to 47 s (11 atoms, 128 k-points, light settings) on 4 vCPUs, summing to 5.0 min.", "r²SCAN single point, 9 runs (spin-polarised): from 13 s (22 atoms, 64 k-points, light settings) to 2.2 min (44 atoms, 128 k-points, light settings) on 16 vCPUs, summing to 5.0 min.", "r²SCAN relaxation (11 atoms, 256 k-points, spin-polarised, 6 steps): 43 s on 16 vCPUs (Intel Xeon).", "r²SCAN single point with band energies, 5 runs (11 atoms, 784 k-points, spin-polarised): from 25 s (bands at 3 k-points) to 43 s (bands at 464 k-points) on 16 vCPUs (AMD EPYC), summing to 2.6 min.", "r²SCAN single point with density of states (11 atoms, 144 k-points, 1,152-point k-mesh for the density of states, spin-polarised): 15 s on 16 vCPUs (AMD EPYC).", "r²SCAN+SOC single point with density of states (11 atoms, 144 k-points, 1,152-point k-mesh for the density of states): 1.9 min on 16 vCPUs (AMD EPYC).", "r²SCAN+SOC single point with band energies (11 atoms, 144 k-points, bands at 14 k-points): 71 s on 16 vCPUs (AMD EPYC).", "Together these used 3.5 vCPU-hours."]}}